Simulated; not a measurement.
{"material": "Os on AlGaAs₂(110)", "family": "semiconductors under one contact", "design": {"semiconductor": "AlGaAs2", "face": "(110)", "contact": "Os"}, "name": "Os on AlGaAs₂(110)", "semiconductor": "AlGaAs2", "semiconductor_face": "(110)", "contact": "Os", "contact_structure": "hcp", "contact_space_group": "P6_3/mmc", "spin": "none, so any magnetic order is left out", "terminating_element": null, "segregated_element": null, "method": "Periodic cells of alternating semiconductor and contact, each with two interfaces and its own orientation of the contact, which takes the strain. The learned potential PET-MAD chose each cell's endings and arrangement. Our DFT code then relaxed all but the semiconductor's middle in r²SCAN (PAW, 480 eV). A barrier joins r²SCAN's Fermi level to the bulk's HSE06 band edges through the electrostatic potential in that middle, with spin–orbit coupling in the valence edge. It and the interface energy are means of the cell's two interfaces. The interface energy is against the bulk semiconductor and the strained contact, whose strain energy is the learned potential's, at the chemical potentials given, which are in the middle of any range that is left free, and against the pure element for any added atoms. That with no reservoir has each cell at the potentials that favour it least, of those that the two crystals allow with the difference between the two mixed elements held as given. A relaxation has settled once its forces are under 0.12 eV/Å and the next step promises under 0.03 eV, or once they are under 0.35 eV/Å and two steps have gained under 0.03 eV.", "check_against_measurements": {"summary": "The calculated electron barriers were compared with 84 published values, for cleanly laid metals and a few silicides on 16 semiconductors, and their difference between two semiconductors under one contact was 0.42 eV off (root mean square), or 0.38 eV without two partly finished cases. Diamond, SiC, GaN and ZnO were then set aside, as their barriers had been 0.6 to 1.2 eV off in separate checks of changing the contact, and on the other eleven it was 0.30 eV off, against 0.58 eV for predicting none, with barriers that were 0.16 eV too low on average, and nearly 0.4 eV on ZnS, ZnTe and CdTe. The difference between two contacts on one III–V crystal was worse than predicting none, and so was that between two nitrides or other such compounds on Si or Ge. On Ge, counting a later comparison, six of the seven contacts that were calculated under 0.35 eV measure 0.49 to 0.60. The ordered alloys, InAs, GaSb, AlSb, AlP, BP, BAs, BeTe, CdSe, the polar faces of CdS, compound contacts on any of these but Si and Ge, hole barriers, interface energies and the effect of changing the face are unchecked.", "properties": {"electron barrier": {"bar": "missed, with an error in a change of 0.42 eV, against a bar of 0.40 and 1.50 for predicting no change, once two partly finished cases are counted", "least_change_taken_as_resolved": "0.45 eV"}}, "failed": {"a barrier's change between two contacts on one III–V crystal": "an error in a change of 0.22 eV, against a bar of 0.40 and 0.17 for predicting no change", "a barrier's change between two nitrides or other such compounds on Si or Ge": "an error in a change of 0.36 eV, against a bar of 0.40 and 0.26 for predicting no change"}}, "notes": ["arsenic's chemical potential is against its layers as r²SCAN relaxed them, which lie much further apart than in grey arsenic", "every interface is clean and at 0 K; the search lets the outer 3 to 4 Å of each crystal mix, which for a reactive metal can take up most or all of the contact, as that may be only 11 Å thick", "the search is short and can miss the lowest arrangement, and the barriers have no image lowering or band bending", "the k-mesh is shifted to leave out the zone's centre, so states at a band's very edge aren't sampled; a negative barrier means that the Fermi level lies in the band, and its size is rough", "VASP supplied the band edges' small steps from the k-mesh to the true extrema, and the spin–orbit shift", "the two mixed elements' chemical potentials differ as the energies of formation of AlAs and GaAs do, or as nearly as the contact allows", "AlGaAs₂ is an ordered crystal, which stands for the alloy with equal parts", "a parent compound's calculated gap is 0.2 to 0.4 eV too narrow, so this crystal's is probably narrower than the real alloy's"], "electron_barrier_eV": 0.67, "hole_barrier_eV": 1.07, "hse06_band_gap_eV": 1.74, "interface_energy_J_per_m2": 1.96, "interface_energy_with_no_reservoir_J_per_m2": 2.05, "values_are": "means over the cells", "cells_without_a_result": 0, "barrier_standard_error_eV": 0.13, "barrier_standard_error_is": "from these cells' scatter", "chemical_potentials_against_the_elements_eV": {"Al": -0.79, "Ga": -0.45, "As": -0.45, "Os": 0.0}, "cells": [{"contact_face": "(0001)", "contact_strains_percent": [1.1, -5.4], "area_angstrom2": 68.3, "formula": "Al22As42Ga23Os82", "electron_barrier_eV": 0.9, "hole_barrier_eV": 0.84, "interface_energy_J_per_m2": 1.84, "rough_electron_barriers_at_the_semiconductors_upper_and_lower_faces_from_the_field_in_its_middle_eV": [0.68, 1.12], "k_mesh": [4, 4, 1], "largest_force_eV_per_angstrom": 0.245, "relaxation_settled": true, "thickest_mixed_layer_angstrom": 0.2, "contact_atoms": 82, "contact_atoms_over_3.6_angstrom_from_the_semiconductors": 50, "structure_from_the_learned_potential": {"lattice_angstrom": [[4.015, 5.667, 0.0], [-8.029, 5.667, 0.0], [1.791, -4.177, 45.477]], "species": ["Os", "Os", "Os", "Os", "Os", "Os", "Os", "Os", "Os", "Os", "Os", "Os", "Os", "Os", "Os", "Os", "Os", "Os", "Al", "Al", "Os", "Al", "As", "As", "As", "Al", "As", "As", "As", "Ga", "Ga", "Ga", "Al", "Al", "Al", "As", "As", "As", "Ga", "As", "Ga", "As", "Ga", "As", "Al", "Al", "Al", "As", "As", "As", "Ga", "As", "Ga", "As", "Ga", "As", "Al", "Al", "Al", "As", "As", "As", "Ga", "As", "Ga", "As", "Ga", "As", "Al", "Al", "Al", "As", "As", "As", "Ga", "As", "Ga", "As", "Ga", "As", "As", "As", "As", "Al", "Al", "Al", "Ga", "Ga", "As", "Ga", "As", "As", "Al", "As", "As", "Al", "Al", "As", "Ga", "Ga", "As", "As", "As", "Ga", "Os", "Ga", "Ga", "Os", "Os", "Os", "Os", "Os", "Os", "Os", "Os", "Os", "Os", "Os", "Os", "Os", "Os", "Os", "Os", "Os", "Os", "Os", "Os", "Os", "Os", "Os", "Os", "Os", "Os", "Os", "Os", "Os", "Os", "Os", "Os", "Os", "Os", "Os", "Os", "Os", "Os", "Os", "Os", "Os", "Os", "Os", "Os", "Os", "Os", "Os", "Os", "Os", "Os", "Os", "Os", "Os", "Os", "Os", "Os", "Os", "Os", "Os", "Os", "Os", "Os"], "cartesian_positions_angstrom": [[0.266, 7.191, -16.25], [-4.475, 6.663, -16.245], [0.993, 2.034, -16.228], [-2.278, 8.184, -16.214], [-1.547, 3.039, -16.213], [-1.922, 5.638, -16.208], [2.826, 6.139, -16.177], [-4.836, 9.223, -16.162], [-6.676, 5.122, -16.166], [0.635, 4.614, -16.132], [-4.105, 4.089, -16.105], [-3.206, 9.329, -14.025], [-5.14, 5.381, -14.02], [-2.527, 4.245, -14.008], [-0.409, 5.892, -14.004], [-0.049, 3.164, -13.988], [-7.624, 6.329, -13.95], [-0.759, 8.335, -13.958], [1.818, 7.336, -13.954], [-5.466, 7.901, -13.933], [2.175, 4.794, -13.86], [-2.942, 6.781, -13.83], [-4.079, 4.219, -12.105], [0.446, 4.65, -12.077], [-4.116, 10.394, -12.058], [0.088, 1.961, -11.724], [-2.039, 7.254, -10.345], [-6.082, 7.136, -10.08], [2.145, 7.245, -10.086], [-3.957, 5.725, -10.015], [-0.019, 5.927, -9.958], [-4.027, 11.323, -9.703], [-1.986, 8.373, -8.133], [-6.081, 8.481, -8.039], [-1.972, 2.9, -8.026], [-4.045, 4.231, -8.047], [0.025, 4.327, -8.058], [-4.006, 9.765, -7.916], [-4.015, 5.667, -6.022], [-2.007, 7.089, -6.022], [4.015, 5.667, -6.022], [-6.022, 7.089, -6.022], [0.0, 5.667, -6.022], [-2.007, 1.422, -6.022], [-2.007, 8.5, -4.015], [2.007, 2.833, -4.015], [-2.007, 2.833, -4.015], [-4.015, 4.245, -4.015], [-4.015, 9.911, -4.015], [0.0, 4.245, -4.015], [-4.015, 5.667, -2.007], [-2.007, 7.089, -2.007], [4.015, 5.667, -2.007], [-6.022, 7.089, -2.007], [0.0, 5.667, -2.007], [-2.007, 1.422, -2.007], [-2.007, 8.5, 0.0], [-6.022, 8.5, 0.0], [-2.007, 2.833, 0.0], [-4.015, 4.245, 0.0], [-4.015, 9.911, 0.0], [0.0, 4.245, 0.0], [-4.015, 5.667, 2.007], [-2.007, 7.089, 2.007], [4.015, 5.667, 2.007], [-6.022, 7.089, 2.007], [0.0, 5.667, 2.007], [-2.007, 1.422, 2.007], [-2.007, 8.5, 4.015], [-6.022, 8.5, 4.015], [-2.007, 2.833, 4.015], [-4.015, 4.245, 4.015], [-4.015, 9.911, 4.015], [0.0, 4.245, 4.015], [-4.015, 5.667, 6.022], [-2.007, 7.089, 6.022], [4.015, 5.667, 6.022], [-6.022, 7.089, 6.022], [0.0, 5.667, 6.022], [-2.007, 1.422, 6.022], [-4.019, 4.227, 8.022], [0.006, 4.233, 8.026], [-4.025, 9.917, 8.055], [-2.027, 8.51, 8.008], [-2.0, 2.825, 8.028], [-6.017, 8.488, 8.038], [-4.052, 5.711, 9.967], [0.011, 5.685, 9.993], [-2.017, 7.052, 9.995], [-4.012, 11.238, 10.143], [2.032, 7.07, 10.048], [-6.059, 7.087, 10.077], [-2.107, 8.562, 11.883], [-4.021, 4.219, 11.928], [0.016, 4.256, 12.019], [-5.929, 8.575, 12.029], [-1.977, 2.826, 12.029], [-3.993, 10.034, 12.292], [0.179, 5.655, 13.968], [-4.944, 4.898, 14.016], [-1.837, 1.537, 14.137], [-6.412, 7.408, 14.22], [-1.97, 7.693, 14.246], [-3.764, 10.218, 15.94], [-0.119, 1.433, 15.986], [-3.019, 5.073, 16.089], [-0.507, 3.933, 16.089], [-0.835, 6.46, 16.118], [-5.588, 6.058, 16.122], [-1.192, 9.149, 16.132], [1.704, 5.552, 16.16], [-5.893, 8.755, 16.188], [-2.756, 2.51, 16.204], [-3.438, 7.651, 16.212], [-6.608, 7.278, 18.286], [-1.856, 7.775, 18.303], [0.685, 6.751, 18.31], [-1.137, 2.644, 18.34], [3.268, 5.736, 18.347], [-4.058, 6.241, 18.374], [-6.233, 4.695, 18.362], [-4.407, 8.841, 18.378], [-3.688, 3.687, 18.398], [1.068, 4.188, 18.409], [-1.484, 5.213, 18.431], [-2.688, 2.478, 20.535], [-3.054, 5.062, 20.549], [-5.616, 6.091, 20.524], [-0.129, 1.452, 20.527], [-0.863, 6.605, 20.54], [-3.414, 7.635, 20.546], [-5.97, 8.655, 20.532], [-0.498, 4.02, 20.544], [-1.235, 9.173, 20.536], [-3.778, 10.215, 20.534], [1.7, 5.58, 20.534], [-3.68, 3.672, 22.729], [-4.048, 6.25, 22.731], [-6.599, 7.278, 22.723], [-1.124, 2.64, 22.729], [-1.854, 7.792, 22.728], [-4.408, 8.825, 22.73], [1.071, 4.188, 22.725], [-1.486, 5.218, 22.74], [-6.23, 4.704, 22.727], [3.259, 5.734, 22.728], [0.701, 6.762, 22.724], [-2.691, 2.482, 24.908], [-3.054, 5.059, 24.916], [-5.605, 6.09, 24.919], [-0.13, 1.45, 24.909], [-0.861, 6.605, 24.923], [-3.418, 7.632, 24.912], [-5.974, 8.665, 24.914], [-0.496, 4.028, 24.912], [-1.231, 9.18, 24.916], [-3.78, 10.209, 24.912], [1.693, 5.576, 24.916], [-3.679, 3.68, 27.104], [-4.042, 6.247, 27.117], [-6.596, 7.275, 27.109], [-1.122, 2.637, 27.094], [-1.859, 7.79, 27.111], [-4.402, 8.818, 27.105], [1.067, 4.2, 27.098], [-1.489, 5.217, 27.107], [-6.231, 4.712, 27.11], [3.253, 5.731, 27.096], [0.705, 6.762, 27.114]]}, "structure_relaxed_in_r2scan": {"lattice_angstrom": [[4.015, 5.667, 0.0], [-8.029, 5.667, 0.0], [1.787, -4.208, 45.474]], "species": ["Os", "Os", "Os", "Os", "Os", "Os", "Os", "Os", "Os", "Os", "Os", "Os", "Os", "Os", "Os", "Os", "Os", "Os", "Al", "Al", "Os", "Al", "As", "As", "As", "Al", "As", "As", "As", "Ga", "Ga", "Ga", "Al", "Al", "Al", "As", "As", "As", "Ga", "As", "Ga", "As", "Ga", "As", "Al", "Al", "Al", "As", "As", "As", "Ga", "As", "Ga", "As", "Ga", "As", "Al", "Al", "Al", "As", "As", "As", "Ga", "As", "Ga", "As", "Ga", "As", "Al", "Al", "Al", "As", "As", "As", "Ga", "As", "Ga", "As", "Ga", "As", "As", "As", "As", "Al", "Al", "Al", "Ga", "Ga", "As", "Ga", "As", "As", "Al", "As", "As", "Al", "Al", "As", "Ga", "Ga", "As", "As", "As", "Ga", "Os", "Ga", "Ga", "Os", "Os", "Os", "Os", "Os", "Os", "Os", "Os", "Os", "Os", "Os", "Os", "Os", "Os", "Os", "Os", "Os", "Os", "Os", "Os", "Os", "Os", "Os", "Os", "Os", "Os", "Os", "Os", "Os", "Os", "Os", "Os", "Os", "Os", "Os", "Os", "Os", "Os", "Os", "Os", "Os", "Os", "Os", "Os", "Os", "Os", "Os", "Os", "Os", "Os", "Os", "Os", "Os", "Os", "Os", "Os", "Os", "Os", "Os", "Os", "Os", "Os"], "cartesian_positions_angstrom": [[0.248, 7.218, -16.261], [-4.491, 6.685, -16.288], [0.985, 2.06, -16.217], [-2.287, 8.22, -16.231], [-1.559, 3.071, -16.23], [-1.915, 5.661, -16.246], [2.806, 6.161, -16.209], [-4.833, 9.249, -16.203], [-6.673, 5.152, -16.186], [0.62, 4.639, -16.137], [-4.108, 4.124, -16.125], [-3.233, 9.369, -14.068], [-5.108, 5.372, -14.044], [-2.545, 4.292, -14.056], [-0.393, 5.873, -14.048], [-0.035, 3.198, -14.032], [-7.66, 6.311, -14.009], [-0.729, 8.374, -14.023], [1.809, 7.376, -13.976], [-5.461, 7.891, -13.973], [2.187, 4.816, -13.888], [-2.916, 6.821, -13.847], [-4.087, 4.218, -12.103], [0.446, 4.684, -12.096], [-4.103, 10.404, -12.067], [0.107, 1.949, -11.773], [-2.04, 7.236, -10.311], [-6.096, 7.117, -10.083], [2.152, 7.239, -10.095], [-3.96, 5.715, -10.012], [-0.008, 5.933, -9.94], [-4.04, 11.336, -9.663], [-1.983, 8.366, -8.129], [-6.085, 8.474, -8.047], [-1.974, 2.896, -8.035], [-4.048, 4.23, -8.037], [0.025, 4.325, -8.051], [-4.007, 9.753, -7.899], [-4.015, 5.667, -6.022], [-2.007, 7.089, -6.022], [4.015, 5.667, -6.022], [-6.022, 7.089, -6.022], [0.0, 5.667, -6.022], [-2.007, 1.422, -6.022], [-2.007, 8.5, -4.015], [2.007, 2.833, -4.015], [-2.007, 2.833, -4.015], [-4.015, 4.245, -4.015], [-4.015, 9.911, -4.015], [0.0, 4.245, -4.015], [-4.015, 5.667, -2.007], [-2.007, 7.089, -2.007], [4.015, 5.667, -2.007], [-6.022, 7.089, -2.007], [0.0, 5.667, -2.007], [-2.007, 1.422, -2.007], [-2.007, 8.5, 0.0], [-6.022, 8.5, 0.0], [-2.007, 2.833, 0.0], [-4.015, 4.245, 0.0], [-4.015, 9.911, 0.0], [0.0, 4.245, 0.0], [-4.015, 5.667, 2.007], [-2.007, 7.089, 2.007], [4.015, 5.667, 2.007], [-6.022, 7.089, 2.007], [0.0, 5.667, 2.007], [-2.007, 1.422, 2.007], [-2.007, 8.5, 4.015], [-6.022, 8.5, 4.015], [-2.007, 2.833, 4.015], [-4.015, 4.245, 4.015], [-4.015, 9.911, 4.015], [0.0, 4.245, 4.015], [-4.015, 5.667, 6.022], [-2.007, 7.089, 6.022], [4.015, 5.667, 6.022], [-6.022, 7.089, 6.022], [0.0, 5.667, 6.022], [-2.007, 1.422, 6.022], [-4.019, 4.236, 8.02], [0.005, 4.242, 8.025], [-4.023, 9.927, 8.047], [-2.026, 8.51, 8.01], [-2.003, 2.826, 8.035], [-6.018, 8.492, 8.037], [-4.05, 5.716, 9.966], [0.015, 5.688, 10.0], [-2.015, 7.056, 9.99], [-4.006, 11.238, 10.142], [2.038, 7.072, 10.047], [-6.058, 7.092, 10.064], [-2.118, 8.571, 11.876], [-4.04, 4.218, 11.916], [0.014, 4.25, 12.005], [-5.921, 8.59, 12.014], [-1.993, 2.837, 12.028], [-3.99, 10.054, 12.283], [0.189, 5.609, 13.992], [-4.865, 4.892, 14.061], [-1.857, 1.546, 14.137], [-6.393, 7.454, 14.225], [-1.965, 7.693, 14.235], [-3.785, 10.214, 16.037], [-0.129, 1.461, 15.97], [-3.028, 5.091, 16.185], [-0.473, 3.964, 16.177], [-0.816, 6.481, 16.104], [-5.599, 6.058, 16.126], [-1.216, 9.155, 16.142], [1.745, 5.583, 16.189], [-5.928, 8.731, 16.225], [-2.751, 2.535, 16.205], [-3.426, 7.659, 16.22], [-6.593, 7.284, 18.302], [-1.858, 7.783, 18.301], [0.703, 6.761, 18.295], [-1.147, 2.656, 18.368], [3.266, 5.754, 18.368], [-4.065, 6.252, 18.382], [-6.216, 4.698, 18.354], [-4.4, 8.842, 18.396], [-3.686, 3.681, 18.404], [1.088, 4.192, 18.402], [-1.463, 5.23, 18.451], [-2.687, 2.479, 20.526], [-3.059, 5.059, 20.522], [-5.616, 6.094, 20.513], [-0.127, 1.456, 20.532], [-0.86, 6.611, 20.532], [-3.415, 7.631, 20.562], [-5.97, 8.656, 20.532], [-0.488, 4.02, 20.536], [-1.232, 9.173, 20.532], [-3.773, 10.216, 20.51], [1.709, 5.574, 20.536], [-3.677, 3.672, 22.716], [-4.046, 6.251, 22.725], [-6.591, 7.28, 22.7], [-1.122, 2.645, 22.724], [-1.847, 7.793, 22.696], [-4.404, 8.823, 22.738], [1.079, 4.191, 22.697], [-1.476, 5.222, 22.727], [-6.216, 4.707, 22.704], [3.264, 5.74, 22.723], [0.707, 6.764, 22.701], [-2.696, 2.477, 24.896], [-3.051, 5.056, 24.895], [-5.608, 6.086, 24.928], [-0.126, 1.451, 24.892], [-0.863, 6.607, 24.917], [-3.419, 7.628, 24.904], [-5.98, 8.66, 24.915], [-0.496, 4.031, 24.902], [-1.233, 9.176, 24.928], [-3.778, 10.21, 24.886], [1.692, 5.574, 24.93], [-3.689, 3.682, 27.098], [-4.044, 6.244, 27.09], [-6.595, 7.273, 27.095], [-1.121, 2.645, 27.096], [-1.862, 7.8, 27.104], [-4.406, 8.824, 27.11], [1.065, 4.198, 27.081], [-1.489, 5.223, 27.105], [-6.231, 4.711, 27.093], [3.262, 5.735, 27.066], [0.702, 6.758, 27.098]]}}, {"contact_face": "(0001)", "contact_strains_percent": [0.9, -5.3], "area_angstrom2": 68.3, "formula": "Al21As39Ga20Os84", "electron_barrier_eV": 0.69, "hole_barrier_eV": 1.05, "interface_energy_J_per_m2": 1.8, "k_mesh": [4, 4, 1], "largest_force_eV_per_angstrom": 0.084, "relaxation_settled": true, "thickest_mixed_layer_angstrom": 0.4, "contact_atoms": 84, "contact_atoms_over_3.6_angstrom_from_the_semiconductors": 53, "structure_from_the_learned_potential": {"lattice_angstrom": [[4.015, 5.667, 0.0], [-8.029, 5.667, 0.0], [-3.688, -1.612, 43.709]], "species": ["Os", "Os", "Os", "Os", "Os", "Os", "Os", "Os", "Os", "Os", "Os", "Os", "Os", "Al", "Os", "Os", "Os", "Os", "Os", "Os", "Al", "Os", "As", "As", "Al", "As", "Ga", "As", "As", "As", "Ga", "Ga", "Ga", "Al", "Al", "Al", "As", "As", "As", "Ga", "As", "Ga", "As", "Ga", "As", "Al", "Al", "Al", "As", "As", "As", "Ga", "As", "Ga", "As", "Ga", "As", "Al", "Al", "Al", "As", "As", "As", "Ga", "As", "Ga", "As", "Ga", "As", "Al", "Al", "Al", "As", "As", "As", "Ga", "As", "Ga", "As", "Ga", "As", "As", "As", "As", "Al", "Al", "Al", "Ga", "Ga", "Ga", "As", "As", "As", "Ga", "As", "As", "Al", "As", "Os", "Al", "Os", "Os", "Os", "Os", "Os", "Al", "Os", "Os", "Os", "Os", "Os", "Os", "Os", "Os", "Os", "Os", "Os", "Os", "Os", "Os", "Os", "Os", "Os", "Os", "Os", "Os", "Os", "Os", "Os", "Os", "Os", "Os", "Os", "Os", "Os", "Os", "Os", "Os", "Os", "Os", "Os", "Os", "Os", "Os", "Os", "Os", "Os", "Os", "Os", "Os", "Os", "Os", "Os", "Os", "Os", "Os", "Os", "Os", "Os", "Os", "Os", "Os", "Os", "Os"], "cartesian_positions_angstrom": [[-6.506, 5.452, -16.473], [-1.393, 6.493, -16.416], [-3.213, 8.528, -16.421], [-0.301, 1.846, -16.403], [-0.698, 9.054, -16.391], [-5.783, 8.046, -16.382], [-2.143, 3.909, -16.358], [1.159, 7.0, -16.344], [2.975, 4.934, -16.332], [-3.954, 5.957, -16.342], [0.441, 4.416, -16.315], [-0.74, 3.361, -14.235], [-4.307, 7.453, -14.243], [-6.861, 7.005, -14.248], [-3.502, 10.045, -14.255], [-2.49, 5.415, -14.226], [-3.324, 2.864, -14.202], [0.046, 5.948, -14.187], [-5.115, 4.863, -14.198], [2.692, 6.446, -14.142], [-1.822, 7.918, -14.024], [1.849, 3.91, -13.885], [-3.677, 4.503, -12.229], [-4.601, 10.667, -12.228], [-1.928, 2.331, -12.16], [0.094, 4.468, -12.183], [-5.376, 7.924, -12.094], [-2.01, 7.264, -10.309], [-5.974, 6.986, -9.984], [1.957, 7.17, -9.905], [-0.108, 5.79, -9.986], [-3.842, 5.689, -9.96], [-4.102, 11.402, -9.902], [-1.987, 8.391, -8.123], [-6.022, 8.505, -8.026], [-2.017, 2.917, -7.936], [0.008, 4.262, -8.057], [-3.987, 9.859, -8.032], [-4.04, 4.228, -8.015], [-4.015, 5.667, -6.022], [-2.007, 7.089, -6.022], [4.015, 5.667, -6.022], [-6.022, 7.089, -6.022], [0.0, 5.667, -6.022], [-2.007, 1.422, -6.022], [-2.007, 8.5, -4.015], [2.007, 2.833, -4.015], [-2.007, 2.833, -4.015], [-4.015, 4.245, -4.015], [-4.015, 9.911, -4.015], [0.0, 4.245, -4.015], [-4.015, 5.667, -2.007], [-2.007, 7.089, -2.007], [4.015, 5.667, -2.007], [-6.022, 7.089, -2.007], [0.0, 5.667, -2.007], [-2.007, 1.422, -2.007], [-2.007, 8.5, 0.0], [-6.022, 8.5, 0.0], [-2.007, 2.833, 0.0], [-4.015, 4.245, 0.0], [-4.015, 9.911, 0.0], [0.0, 4.245, 0.0], [-4.015, 5.667, 2.007], [-2.007, 7.089, 2.007], [4.015, 5.667, 2.007], [-6.022, 7.089, 2.007], [0.0, 5.667, 2.007], [-2.007, 1.422, 2.007], [-2.007, 8.5, 4.015], [-6.022, 8.5, 4.015], [-2.007, 2.833, 4.015], [-4.015, 4.245, 4.015], [-4.015, 9.911, 4.015], [0.0, 4.245, 4.015], [-4.015, 5.667, 6.022], [-2.007, 7.089, 6.022], [4.015, 5.667, 6.022], [-6.022, 7.089, 6.022], [0.0, 5.667, 6.022], [-2.007, 1.422, 6.022], [-4.043, 4.218, 8.012], [-3.992, 9.863, 8.033], [0.008, 4.264, 8.059], [-2.016, 2.913, 7.94], [-6.023, 8.507, 8.021], [-1.996, 8.389, 8.123], [-4.107, 11.412, 9.901], [-3.84, 5.671, 9.957], [-0.107, 5.799, 9.984], [1.954, 7.183, 9.924], [-5.968, 6.97, 9.968], [-2.022, 7.257, 10.306], [-5.364, 7.907, 12.07], [0.058, 4.488, 12.17], [-4.604, 10.673, 12.22], [-1.912, 2.323, 12.199], [-3.728, 4.495, 12.258], [1.822, 3.88, 13.831], [-1.846, 7.907, 14.028], [2.657, 6.403, 14.162], [-3.367, 2.846, 14.183], [-5.166, 4.856, 14.22], [0.043, 5.911, 14.209], [-2.518, 5.411, 14.234], [-6.894, 7.018, 14.242], [-4.351, 7.442, 14.242], [-0.754, 3.357, 14.239], [-3.547, 10.042, 14.265], [1.495, 5.353, 16.325], [-4.741, 8.961, 16.346], [-1.813, 2.266, 16.347], [-3.648, 4.344, 16.363], [-1.069, 4.864, 16.369], [-2.882, 6.914, 16.409], [0.747, 2.819, 16.394], [-3.99, 11.55, 16.409], [-5.454, 6.392, 16.421], [-0.362, 7.439, 16.418], [-2.164, 9.464, 16.482], [0.033, 5.898, 18.564], [-0.708, 3.321, 18.565], [2.573, 6.412, 18.562], [-1.796, 7.952, 18.6], [-2.53, 5.384, 18.578], [-3.259, 2.811, 18.575], [-3.634, 10.02, 18.576], [-4.354, 7.452, 18.587], [-5.078, 4.872, 18.59], [1.849, 3.846, 18.571], [-6.914, 6.946, 18.56], [-1.076, 4.854, 20.754], [-1.807, 2.277, 20.757], [1.478, 5.369, 20.765], [-2.902, 6.909, 20.774], [-3.628, 4.334, 20.769], [-0.343, 7.426, 20.771], [-4.73, 8.976, 20.762], [-5.46, 6.4, 20.766], [-2.174, 9.491, 20.771], [0.744, 2.797, 20.765], [-8.014, 5.888, 20.759], [0.02, 5.903, 22.953], [-0.712, 3.328, 22.949], [2.576, 6.422, 22.945], [-1.802, 7.961, 22.956], [-2.531, 5.383, 22.963], [-3.261, 2.808, 22.958], [-3.628, 10.026, 22.952], [-4.356, 7.445, 22.946], [-5.083, 4.868, 22.95], [1.846, 3.841, 22.949], [-6.914, 6.933, 22.946], [-1.078, 4.849, 25.143], [-1.812, 2.286, 25.154], [1.476, 5.382, 25.136], [-2.905, 6.913, 25.147], [-3.626, 4.332, 25.154], [-0.349, 7.436, 25.154], [-4.72, 8.968, 25.126], [-5.459, 6.393, 25.133], [-2.178, 9.491, 25.137], [0.732, 2.791, 25.132], [-8.021, 5.881, 25.131]]}, "structure_relaxed_in_r2scan": {"lattice_angstrom": [[4.015, 5.667, 0.0], [-8.029, 5.667, 0.0], [-3.692, -1.603, 43.7]], "species": ["Os", "Os", "Os", "Os", "Os", "Os", "Os", "Os", "Os", "Os", "Os", "Os", "Os", "Al", "Os", "Os", "Os", "Os", "Os", "Os", "Al", "Os", "As", "As", "Al", "As", "Ga", "As", "As", "As", "Ga", "Ga", "Ga", "Al", "Al", "Al", "As", "As", "As", "Ga", "As", "Ga", "As", "Ga", "As", "Al", "Al", "Al", "As", "As", "As", "Ga", "As", "Ga", "As", "Ga", "As", "Al", "Al", "Al", "As", "As", "As", "Ga", "As", "Ga", "As", "Ga", "As", "Al", "Al", "Al", "As", "As", "As", "Ga", "As", "Ga", "As", "Ga", "As", "As", "As", "As", "Al", "Al", "Al", "Ga", "Ga", "Ga", "As", "As", "As", "Ga", "As", "As", "Al", "As", "Os", "Al", "Os", "Os", "Os", "Os", "Os", "Al", "Os", "Os", "Os", "Os", "Os", "Os", "Os", "Os", "Os", "Os", "Os", "Os", "Os", "Os", "Os", "Os", "Os", "Os", "Os", "Os", "Os", "Os", "Os", "Os", "Os", "Os", "Os", "Os", "Os", "Os", "Os", "Os", "Os", "Os", "Os", "Os", "Os", "Os", "Os", "Os", "Os", "Os", "Os", "Os", "Os", "Os", "Os", "Os", "Os", "Os", "Os", "Os", "Os", "Os", "Os", "Os", "Os", "Os"], "cartesian_positions_angstrom": [[-6.506, 5.442, -16.48], [-1.381, 6.494, -16.426], [-3.222, 8.538, -16.464], [-0.294, 1.85, -16.41], [-0.695, 9.053, -16.426], [-5.788, 8.062, -16.418], [-2.13, 3.915, -16.367], [1.168, 6.988, -16.337], [2.986, 4.935, -16.348], [-3.96, 5.973, -16.341], [0.448, 4.421, -16.323], [-0.736, 3.363, -14.255], [-4.322, 7.496, -14.267], [-6.852, 7.018, -14.243], [-3.53, 10.054, -14.292], [-2.515, 5.408, -14.259], [-3.328, 2.881, -14.243], [0.06, 5.928, -14.203], [-5.102, 4.853, -14.253], [2.681, 6.437, -14.177], [-1.817, 7.899, -14.004], [1.841, 3.937, -13.88], [-3.689, 4.499, -12.25], [-4.592, 10.684, -12.242], [-1.946, 2.319, -12.196], [0.073, 4.491, -12.192], [-5.242, 7.951, -12.081], [-2.025, 7.258, -10.288], [-5.988, 6.992, -9.996], [1.94, 7.158, -9.92], [-0.127, 5.783, -9.963], [-3.86, 5.695, -9.924], [-4.114, 11.405, -9.899], [-1.998, 8.389, -8.124], [-6.02, 8.497, -8.038], [-2.018, 2.907, -7.956], [0.011, 4.255, -8.037], [-3.99, 9.865, -8.018], [-4.048, 4.219, -7.995], [-4.015, 5.667, -6.022], [-2.007, 7.089, -6.022], [4.015, 5.667, -6.022], [-6.022, 7.089, -6.022], [0.0, 5.667, -6.022], [-2.007, 1.422, -6.022], [-2.007, 8.5, -4.015], [2.007, 2.833, -4.015], [-2.007, 2.833, -4.015], [-4.015, 4.245, -4.015], [-4.015, 9.911, -4.015], [0.0, 4.245, -4.015], [-4.015, 5.667, -2.007], [-2.007, 7.089, -2.007], [4.015, 5.667, -2.007], [-6.022, 7.089, -2.007], [0.0, 5.667, -2.007], [-2.007, 1.422, -2.007], [-2.007, 8.5, 0.0], [-6.022, 8.5, 0.0], [-2.007, 2.833, 0.0], [-4.015, 4.245, 0.0], [-4.015, 9.911, 0.0], [0.0, 4.245, 0.0], [-4.015, 5.667, 2.007], [-2.007, 7.089, 2.007], [4.015, 5.667, 2.007], [-6.022, 7.089, 2.007], [0.0, 5.667, 2.007], [-2.007, 1.422, 2.007], [-2.007, 8.5, 4.015], [-6.022, 8.5, 4.015], [-2.007, 2.833, 4.015], [-4.015, 4.245, 4.015], [-4.015, 9.911, 4.015], [0.0, 4.245, 4.015], [-4.015, 5.667, 6.022], [-2.007, 7.089, 6.022], [4.015, 5.667, 6.022], [-6.022, 7.089, 6.022], [0.0, 5.667, 6.022], [-2.007, 1.422, 6.022], [-4.048, 4.216, 7.993], [-3.991, 9.867, 8.017], [0.012, 4.26, 8.042], [-2.017, 2.908, 7.955], [-6.02, 8.5, 8.034], [-2.001, 8.39, 8.121], [-4.114, 11.409, 9.893], [-3.854, 5.681, 9.926], [-0.125, 5.802, 9.956], [1.946, 7.17, 9.926], [-5.984, 6.983, 9.979], [-2.033, 7.261, 10.287], [-5.268, 7.926, 12.075], [0.078, 4.536, 12.193], [-4.572, 10.684, 12.245], [-1.939, 2.301, 12.216], [-3.713, 4.499, 12.252], [1.829, 3.92, 13.857], [-1.851, 7.9, 14.015], [2.676, 6.404, 14.186], [-3.358, 2.849, 14.216], [-5.145, 4.852, 14.249], [0.058, 5.928, 14.234], [-2.551, 5.386, 14.253], [-6.885, 7.05, 14.252], [-4.352, 7.449, 14.254], [-0.76, 3.398, 14.24], [-3.562, 10.069, 14.317], [1.491, 5.369, 16.342], [-4.734, 8.967, 16.365], [-1.808, 2.282, 16.344], [-3.654, 4.363, 16.358], [-1.077, 4.884, 16.359], [-2.893, 6.926, 16.427], [0.739, 2.828, 16.421], [-3.992, 11.558, 16.433], [-5.461, 6.416, 16.441], [-0.37, 7.444, 16.418], [-2.177, 9.491, 16.485], [0.02, 5.912, 18.561], [-0.722, 3.333, 18.556], [2.557, 6.43, 18.545], [-1.802, 7.96, 18.572], [-2.534, 5.385, 18.56], [-3.263, 2.809, 18.546], [-3.64, 10.025, 18.602], [-4.364, 7.46, 18.596], [-5.091, 4.886, 18.588], [1.848, 3.852, 18.55], [-6.921, 6.948, 18.554], [-1.078, 4.866, 20.733], [-1.81, 2.291, 20.758], [1.477, 5.38, 20.78], [-2.903, 6.916, 20.775], [-3.628, 4.344, 20.746], [-0.343, 7.439, 20.761], [-4.734, 8.983, 20.744], [-5.461, 6.408, 20.777], [-2.174, 9.504, 20.757], [0.745, 2.812, 20.746], [-8.021, 5.9, 20.744], [0.016, 5.91, 22.957], [-0.715, 3.34, 22.957], [2.574, 6.429, 22.934], [-1.804, 7.974, 22.922], [-2.534, 5.392, 22.964], [-3.268, 2.822, 22.961], [-3.629, 10.032, 22.964], [-4.357, 7.451, 22.947], [-5.091, 4.874, 22.946], [1.842, 3.849, 22.944], [-6.916, 6.94, 22.922], [-1.08, 4.866, 25.132], [-1.811, 2.307, 25.153], [1.478, 5.392, 25.137], [-2.897, 6.924, 25.152], [-3.624, 4.345, 25.142], [-0.345, 7.445, 25.14], [-4.715, 8.985, 25.115], [-5.457, 6.406, 25.145], [-2.176, 9.502, 25.154], [0.74, 2.805, 25.107], [-8.018, 5.89, 25.106]]}}, {"contact_face": "(10-10)", "contact_strains_percent": [1.8, -5.5], "area_angstrom2": 91.0, "formula": "Al27As53Ga25Os93", "electron_barrier_eV": 0.8, "hole_barrier_eV": 0.94, "interface_energy_J_per_m2": 2.13, "rough_electron_barriers_at_the_semiconductors_upper_and_lower_faces_from_the_field_in_its_middle_eV": [0.72, 0.88], "k_mesh": [4, 2, 1], "largest_force_eV_per_angstrom": 0.046, "relaxation_settled": true, "thickest_mixed_layer_angstrom": 0.2, "contact_atoms": 93, "contact_atoms_over_3.6_angstrom_from_the_semiconductors": 59, "structure_from_the_learned_potential": {"lattice_angstrom": [[4.015, 5.667, 0.0], [-12.044, 5.667, 0.0], [-4.339, 2.004, 40.423]], "species": ["Os", "Os", "Os", "Os", "Os", "Os", "Os", "Os", "Os", "Os", "Os", "Os", "Os", "Os", "Os", "Os", "Os", "Os", "Os", "Os", "Os", "Os", "Os", "Os", "Os", "Al", "Os", "Os", "Os", "Os", "Os", "Al", "As", "Al", "Ga", "Al", "As", "As", "As", "As", "As", "As", "As", "Ga", "Ga", "Ga", "Ga", "Al", "Al", "Al", "Al", "As", "As", "As", "As", "Ga", "As", "Ga", "As", "Ga", "As", "Ga", "As", "Al", "Al", "Al", "Al", "As", "As", "As", "As", "Ga", "As", "Ga", "As", "Ga", "As", "Ga", "As", "Al", "Al", "Al", "Al", "As", "As", "As", "As", "Ga", "As", "Ga", "As", "Ga", "As", "Ga", "As", "Al", "Al", "Al", "Al", "As", "As", "As", "As", "Ga", "As", "Ga", "As", "Ga", "As", "Ga", "As", "As", "As", "As", "Al", "As", "Al", "Al", "Al", "Ga", "As", "Ga", "Ga", "As", "Ga", "As", "As", "As", "As", "As", "As", "Al", "Al", "As", "Al", "Os", "Os", "Os", "Os", "Os", "Os", "Os", "Os", "Os", "Os", "Os", "Os", "Os", "Os", "Os", "Os", "Os", "Os", "Os", "Os", "Os", "Os", "Os", "Os", "Os", "Os", "Os", "Os", "Os", "Os", "Os", "Os", "Os", "Os", "Os", "Os", "Os", "Os", "Os", "Os", "Os", "Os", "Os", "Os", "Os", "Os", "Os", "Os", "Os", "Os", "Os", "Os", "Os", "Os", "Os", "Os", "Os", "Os", "Os", "Os", "Os", "Os", "Os"], "cartesian_positions_angstrom": [[-6.896, 6.3, -17.056], [-4.382, 7.02, -17.052], [-0.87, 3.474, -17.034], [-3.377, 2.752, -17.035], [-9.396, 5.605, -17.033], [1.633, 4.178, -17.018], [-1.88, 7.74, -17.019], [-7.903, 10.543, -17.003], [-2.632, 5.24, -16.255], [-6.135, 8.783, -16.266], [-8.65, 8.063, -16.247], [-11.161, 7.365, -16.244], [2.392, 6.647, -16.198], [-5.133, 4.545, -16.207], [-0.127, 5.938, -16.203], [-3.628, 9.526, -16.167], [-5.711, 6.621, -14.72], [-6.64, 10.91, -14.709], [-2.129, 3.14, -14.681], [-3.155, 7.384, -14.686], [-0.597, 8.073, -14.696], [-9.14, 10.166, -14.627], [0.427, 3.804, -14.588], [-8.165, 5.995, -14.488], [-0.376, 1.376, -13.891], [-7.394, 8.421, -13.881], [-1.398, 5.624, -13.868], [-4.94, 9.099, -13.851], [1.134, 6.329, -13.848], [-3.891, 5.018, -13.822], [-6.367, 4.079, -13.716], [-9.933, 7.688, -13.778], [-7.937, 10.772, -12.492], [-1.954, 7.569, -12.332], [-5.012, 7.131, -12.335], [-2.558, 2.554, -12.232], [-8.098, 4.973, -12.235], [0.168, 4.695, -12.238], [-4.554, 3.986, -11.718], [-10.026, 7.389, -10.296], [-2.001, 1.527, -10.036], [-5.983, 7.085, -10.036], [-2.122, 6.877, -9.983], [-11.933, 5.898, -10.005], [-8.141, 5.91, -9.943], [0.053, 5.681, -9.91], [-4.167, 5.498, -9.784], [-9.995, 8.465, -8.091], [-2.076, 8.44, -8.055], [-6.006, 8.56, -8.042], [-1.98, 2.836, -7.988], [-8.019, 9.956, -8.111], [-8.024, 4.29, -8.086], [0.04, 4.205, -7.989], [-4.052, 4.094, -7.87], [-8.029, 5.667, -6.022], [-6.022, 7.089, -6.022], [-4.015, 5.667, -6.022], [-2.007, 7.089, -6.022], [4.015, 5.667, -6.022], [-10.037, 7.089, -6.022], [0.0, 5.667, -6.022], [-2.007, 1.422, -6.022], [-6.022, 8.5, -4.015], [-6.022, 2.833, -4.015], [2.007, 2.833, -4.015], [-2.007, 2.833, -4.015], [-8.029, 4.245, -4.015], [-4.015, 4.245, -4.015], [-8.029, 9.911, -4.015], [0.0, 4.245, -4.015], [-8.029, 5.667, -2.007], [-6.022, 7.089, -2.007], [-4.015, 5.667, -2.007], [-2.007, 7.089, -2.007], [4.015, 5.667, -2.007], [-10.037, 7.089, -2.007], [0.0, 5.667, -2.007], [-2.007, 1.422, -2.007], [-6.022, 8.5, 0.0], [-6.022, 2.833, 0.0], [-10.037, 8.5, 0.0], [-2.007, 2.833, 0.0], [-8.029, 4.245, 0.0], [-4.015, 4.245, 0.0], [-8.029, 9.911, 0.0], [0.0, 4.245, 0.0], [-8.029, 5.667, 2.007], [-6.022, 7.089, 2.007], [-4.015, 5.667, 2.007], [-2.007, 7.089, 2.007], [4.015, 5.667, 2.007], [-10.037, 7.089, 2.007], [0.0, 5.667, 2.007], [-2.007, 1.422, 2.007], [-6.022, 8.5, 4.015], [-6.022, 2.833, 4.015], [-10.037, 8.5, 4.015], [-2.007, 2.833, 4.015], [-8.029, 4.245, 4.015], [-4.015, 4.245, 4.015], [-8.029, 9.911, 4.015], [0.0, 4.245, 4.015], [-8.029, 5.667, 6.022], [-6.022, 7.089, 6.022], [-4.015, 5.667, 6.022], [-2.007, 7.089, 6.022], [4.015, 5.667, 6.022], [-10.037, 7.089, 6.022], [0.0, 5.667, 6.022], [-2.007, 1.422, 6.022], [-8.056, 4.112, 7.899], [-3.967, 4.195, 7.989], [-8.027, 9.938, 8.07], [-10.061, 8.626, 7.951], [-0.026, 4.31, 8.12], [-1.974, 8.492, 8.0], [-6.074, 8.437, 8.056], [-1.972, 2.777, 8.119], [-8.123, 5.525, 9.818], [-10.032, 7.032, 9.829], [-3.926, 5.664, 9.909], [3.876, 5.845, 9.946], [-6.097, 6.881, 9.993], [0.09, 5.84, 10.088], [-1.982, 7.199, 10.067], [-2.002, 1.662, 10.341], [-4.533, 9.689, 11.714], [-3.642, 4.628, 12.198], [-7.91, 10.592, 12.242], [-9.776, 7.456, 12.23], [-2.578, 8.242, 12.265], [-5.88, 7.507, 12.337], [0.149, 4.804, 12.461], [-1.691, 1.913, 13.482], [-6.164, 9.677, 13.696], [-8.737, 8.964, 13.794], [0.728, 2.734, 13.807], [-2.688, 6.25, 13.82], [-5.223, 5.509, 13.83], [-7.662, 4.778, 13.853], [-0.164, 6.897, 13.875], [-3.386, 3.668, 14.524], [-8.028, 11.503, 14.552], [-9.5, 6.516, 14.551], [1.589, 5.138, 14.64], [-4.434, 7.944, 14.667], [-6.983, 7.237, 14.665], [-1.014, 4.431, 14.686], [-1.91, 8.672, 14.685], [-9.984, 8.66, 16.139], [-7.467, 9.392, 16.149], [-4.953, 10.09, 16.151], [-3.952, 5.813, 16.171], [-0.454, 2.276, 16.188], [1.067, 7.256, 16.2], [-1.439, 6.538, 16.211], [-6.457, 5.125, 16.253], [-10.729, 6.176, 16.964], [0.316, 4.762, 16.981], [-5.71, 7.612, 16.994], [-8.235, 6.908, 16.993], [2.82, 5.479, 16.993], [-3.204, 8.305, 17.01], [-2.205, 4.05, 17.026], [-4.697, 3.363, 17.027], [-5.201, 5.486, 18.595], [-7.723, 4.77, 18.585], [-2.699, 6.188, 18.592], [0.805, 2.636, 18.552], [-6.212, 9.727, 18.576], [-1.7, 1.931, 18.603], [-8.726, 9.02, 18.569], [-0.181, 6.892, 18.573], [-6.971, 7.251, 19.4], [-9.482, 6.541, 19.4], [-4.457, 7.96, 19.416], [-0.944, 4.413, 19.393], [-7.968, 11.492, 19.398], [-3.454, 3.706, 19.432], [1.566, 5.117, 19.411], [-1.942, 8.666, 19.403], [-6.462, 5.121, 20.982], [-4.961, 10.08, 20.981], [-3.956, 5.834, 20.996], [-0.44, 2.286, 20.963], [-7.47, 9.372, 20.972], [1.065, 7.247, 21.0], [-9.984, 8.661, 20.983], [-1.447, 6.543, 20.976], [-8.227, 6.888, 21.8], [-10.735, 6.18, 21.805], [-5.714, 7.608, 21.809], [-2.194, 4.064, 21.81], [2.82, 5.475, 21.808], [-4.707, 3.347, 21.825], [0.302, 4.77, 21.806], [-3.203, 8.309, 21.809]]}, "structure_relaxed_in_r2scan": {"lattice_angstrom": [[4.015, 5.667, 0.0], [-12.044, 5.667, 0.0], [-4.339, 2.016, 40.428]], "species": ["Os", "Os", "Os", "Os", "Os", "Os", "Os", "Os", "Os", "Os", "Os", "Os", "Os", "Os", "Os", "Os", "Os", "Os", "Os", "Os", "Os", "Os", "Os", "Os", "Os", "Al", "Os", "Os", "Os", "Os", "Os", "Al", "As", "Al", "Ga", "Al", "As", "As", "As", "As", "As", "As", "As", "Ga", "Ga", "Ga", "Ga", "Al", "Al", "Al", "Al", "As", "As", "As", "As", "Ga", "As", "Ga", "As", "Ga", "As", "Ga", "As", "Al", "Al", "Al", "Al", "As", "As", "As", "As", "Ga", "As", "Ga", "As", "Ga", "As", "Ga", "As", "Al", "Al", "Al", "Al", "As", "As", "As", "As", "Ga", "As", "Ga", "As", "Ga", "As", "Ga", "As", "Al", "Al", "Al", "Al", "As", "As", "As", "As", "Ga", "As", "Ga", "As", "Ga", "As", "Ga", "As", "As", "As", "As", "Al", "As", "Al", "Al", "Al", "Ga", "As", "Ga", "Ga", "As", "Ga", "As", "As", "As", "As", "As", "As", "Al", "Al", "As", "Al", "Os", "Os", "Os", "Os", "Os", "Os", "Os", "Os", "Os", "Os", "Os", "Os", "Os", "Os", "Os", "Os", "Os", "Os", "Os", "Os", "Os", "Os", "Os", "Os", "Os", "Os", "Os", "Os", "Os", "Os", "Os", "Os", "Os", "Os", "Os", "Os", "Os", "Os", "Os", "Os", "Os", "Os", "Os", "Os", "Os", "Os", "Os", "Os", "Os", "Os", "Os", "Os", "Os", "Os", "Os", "Os", "Os", "Os", "Os", "Os", "Os", "Os", "Os"], "cartesian_positions_angstrom": [[-6.891, 6.303, -17.044], [-4.395, 7.043, -17.029], [-0.873, 3.461, -17.027], [-3.388, 2.742, -17.024], [-9.408, 5.621, -17.017], [1.625, 4.183, -17.006], [-1.886, 7.759, -17.007], [-7.902, 10.538, -17.012], [-2.636, 5.237, -16.245], [-6.144, 8.795, -16.253], [-8.652, 8.066, -16.275], [-11.153, 7.383, -16.23], [2.394, 6.67, -16.191], [-5.134, 4.543, -16.178], [-0.134, 5.948, -16.218], [-3.638, 9.498, -16.174], [-5.701, 6.616, -14.724], [-6.66, 10.924, -14.703], [-2.133, 3.146, -14.696], [-3.154, 7.382, -14.69], [-0.6, 8.061, -14.699], [-9.141, 10.203, -14.655], [0.413, 3.826, -14.617], [-8.165, 5.977, -14.544], [-0.4, 1.389, -13.872], [-7.383, 8.427, -13.902], [-1.385, 5.61, -13.875], [-4.922, 9.11, -13.854], [1.123, 6.334, -13.859], [-3.888, 4.999, -13.793], [-6.375, 4.104, -13.741], [-9.936, 7.698, -13.833], [-7.995, 10.765, -12.491], [-1.96, 7.528, -12.334], [-4.961, 7.113, -12.366], [-2.574, 2.546, -12.252], [-8.106, 5.023, -12.255], [0.197, 4.707, -12.244], [-4.595, 3.94, -11.698], [-10.029, 7.397, -10.278], [-2.011, 1.539, -10.036], [-5.966, 7.11, -10.059], [-2.138, 6.854, -9.985], [-11.939, 5.912, -9.977], [-8.12, 5.937, -9.936], [0.051, 5.695, -9.885], [-4.194, 5.485, -9.785], [-9.996, 8.466, -8.088], [-2.077, 8.428, -8.067], [-5.991, 8.552, -8.054], [-1.983, 2.84, -7.992], [-8.015, 9.952, -8.091], [-8.015, 4.296, -8.084], [0.042, 4.208, -7.974], [-4.056, 4.094, -7.865], [-8.029, 5.667, -6.022], [-6.022, 7.089, -6.022], [-4.015, 5.667, -6.022], [-2.007, 7.089, -6.022], [4.015, 5.667, -6.022], [-10.037, 7.089, -6.022], [0.0, 5.667, -6.022], [-2.007, 1.422, -6.022], [-6.022, 8.5, -4.015], [-6.022, 2.833, -4.015], [2.007, 2.833, -4.015], [-2.007, 2.833, -4.015], [-8.029, 4.245, -4.015], [-4.015, 4.245, -4.015], [-8.029, 9.911, -4.015], [0.0, 4.245, -4.015], [-8.029, 5.667, -2.007], [-6.022, 7.089, -2.007], [-4.015, 5.667, -2.007], [-2.007, 7.089, -2.007], [4.015, 5.667, -2.007], [-10.037, 7.089, -2.007], [0.0, 5.667, -2.007], [-2.007, 1.422, -2.007], [-6.022, 8.5, 0.0], [-6.022, 2.833, 0.0], [-10.037, 8.5, 0.0], [-2.007, 2.833, 0.0], [-8.029, 4.245, 0.0], [-4.015, 4.245, 0.0], [-8.029, 9.911, 0.0], [0.0, 4.245, 0.0], [-8.029, 5.667, 2.007], [-6.022, 7.089, 2.007], [-4.015, 5.667, 2.007], [-2.007, 7.089, 2.007], [4.015, 5.667, 2.007], [-10.037, 7.089, 2.007], [0.0, 5.667, 2.007], [-2.007, 1.422, 2.007], [-6.022, 8.5, 4.015], [-6.022, 2.833, 4.015], [-10.037, 8.5, 4.015], [-2.007, 2.833, 4.015], [-8.029, 4.245, 4.015], [-4.015, 4.245, 4.015], [-8.029, 9.911, 4.015], [0.0, 4.245, 4.015], [-8.029, 5.667, 6.022], [-6.022, 7.089, 6.022], [-4.015, 5.667, 6.022], [-2.007, 7.089, 6.022], [4.015, 5.667, 6.022], [-10.037, 7.089, 6.022], [0.0, 5.667, 6.022], [-2.007, 1.422, 6.022], [-8.055, 4.12, 7.904], [-3.971, 4.202, 7.974], [-8.019, 9.933, 8.062], [-10.053, 8.614, 7.971], [-0.019, 4.305, 8.093], [-1.978, 8.495, 8.004], [-6.066, 8.429, 8.069], [-1.974, 2.78, 8.102], [-8.104, 5.495, 9.857], [-10.02, 6.999, 9.831], [-3.934, 5.664, 9.903], [3.862, 5.86, 9.927], [-6.098, 6.882, 10.002], [0.107, 5.845, 10.053], [-1.979, 7.185, 10.051], [-2.005, 1.692, 10.301], [-4.515, 9.607, 11.716], [-3.636, 4.632, 12.214], [-7.931, 10.64, 12.262], [-9.769, 7.476, 12.228], [-2.518, 8.183, 12.266], [-5.912, 7.467, 12.356], [0.189, 4.82, 12.477], [-1.708, 1.941, 13.651], [-6.185, 9.684, 13.732], [-8.727, 8.976, 13.787], [0.739, 2.738, 13.825], [-2.714, 6.245, 13.847], [-5.214, 5.528, 13.862], [-7.668, 4.785, 13.838], [-0.191, 6.912, 13.864], [-3.416, 3.705, 14.589], [-8.03, 11.501, 14.588], [-9.495, 6.517, 14.56], [1.58, 5.132, 14.65], [-4.444, 7.944, 14.681], [-6.992, 7.245, 14.699], [-1.004, 4.465, 14.696], [-1.924, 8.689, 14.687], [-9.992, 8.674, 16.136], [-7.476, 9.394, 16.162], [-4.96, 10.114, 16.142], [-3.961, 5.838, 16.205], [-0.461, 2.279, 16.197], [1.07, 7.275, 16.221], [-1.444, 6.56, 16.184], [-6.461, 5.129, 16.24], [-10.731, 6.185, 16.973], [0.307, 4.778, 16.986], [-5.718, 7.637, 17.004], [-8.236, 6.946, 16.994], [2.813, 5.496, 17.005], [-3.211, 8.307, 17.008], [-2.205, 4.057, 17.013], [-4.71, 3.374, 17.029], [-5.219, 5.498, 18.604], [-7.73, 4.787, 18.596], [-2.703, 6.198, 18.604], [0.799, 2.651, 18.558], [-6.216, 9.742, 18.592], [-1.704, 1.944, 18.612], [-8.732, 9.034, 18.59], [-0.193, 6.904, 18.585], [-6.978, 7.27, 19.427], [-9.489, 6.557, 19.426], [-4.464, 7.972, 19.431], [-0.949, 4.432, 19.426], [-7.974, 11.505, 19.421], [-3.463, 3.732, 19.44], [1.559, 5.129, 19.421], [-1.949, 8.673, 19.434], [-6.469, 5.132, 20.976], [-4.968, 10.093, 20.973], [-3.964, 5.849, 20.988], [-0.445, 2.293, 20.966], [-7.48, 9.396, 20.969], [1.06, 7.266, 20.976], [-9.985, 8.674, 20.976], [-1.452, 6.564, 20.98], [-8.225, 6.9, 21.816], [-10.737, 6.201, 21.809], [-5.727, 7.625, 21.81], [-2.2, 4.073, 21.814], [2.814, 5.499, 21.823], [-4.714, 3.354, 21.822], [0.302, 4.781, 21.8], [-3.21, 8.319, 21.812]]}}, {"contact_face": "(0001)", "contact_strains_percent": [-2.2, -4.4], "area_angstrom2": 91.0, "formula": "Al28As62Ga32Os120", "electron_barrier_eV": 0.28, "hole_barrier_eV": 1.45, "interface_energy_J_per_m2": 2.06, "rough_electron_barriers_at_the_semiconductors_upper_and_lower_faces_from_the_field_in_its_middle_eV": [0.22, 0.35], "k_mesh": [4, 2, 1], "largest_force_eV_per_angstrom": 0.053, "relaxation_settled": true, "thickest_mixed_layer_angstrom": 0.0, "contact_atoms": 120, "contact_atoms_over_3.6_angstrom_from_the_semiconductors": 90, "structure_from_the_learned_potential": {"lattice_angstrom": [[-8.029, 0.0, 0.0], [-4.015, -11.333, 0.0], [-1.501, -1.061, 48.075]], "species": ["Os", "Os", "Os", "Os", "Os", "Os", "Os", "Os", "Os", "Os", "Os", "Os", "Os", "Os", "Os", "Os", "Os", "Os", "Os", "Os", "Os", "Os", "Os", "Os", "Os", "Os", "Os", "Os", "Os", "Os", "As", "As", "As", "As", "As", "Ga", "Ga", "Ga", "Ga", "Al", "Al", "Al", "Al", "As", "As", "As", "As", "As", "As", "As", "As", "Ga", "Ga", "Ga", "Ga", "Al", "Al", "Al", "Al", "As", "As", "As", "As", "Ga", "As", "Ga", "As", "Ga", "As", "Ga", "As", "Al", "Al", "Al", "Al", "As", "As", "As", "As", "Ga", "As", "Ga", "As", "Ga", "As", "Ga", "As", "Al", "Al", "Al", "Al", "As", "As", "As", "As", "Ga", "As", "Ga", "As", "Ga", "As", "Ga", "As", "Al", "Al", "Al", "Al", "As", "As", "As", "As", "Ga", "As", "Ga", "As", "Ga", "As", "Ga", "As", "As", "As", "As", "As", "Al", "Al", "Al", "Al", "Ga", "Ga", "Ga", "Ga", "As", "As", "As", "As", "As", "As", "As", "As", "Al", "Al", "Al", "Al", "Ga", "Ga", "Ga", "Ga", "As", "As", "As", "As", "As", "Os", "Os", "Os", "Os", "Os", "Os", "Os", "Os", "Os", "Os", "Os", "Os", "Os", "Os", "Os", "Os", "Os", "Os", "Os", "Os", "Os", "Os", "Os", "Os", "Os", "Os", "Os", "Os", "Os", "Os", "Os", "Os", "Os", "Os", "Os", "Os", "Os", "Os", "Os", "Os", "Os", "Os", "Os", "Os", "Os", "Os", "Os", "Os", "Os", "Os", "Os", "Os", "Os", "Os", "Os", "Os", "Os", "Os", "Os", "Os", "Os", "Os", "Os", "Os", "Os", "Os", "Os", "Os", "Os", "Os", "Os", "Os", "Os", "Os", "Os", "Os", "Os", "Os", "Os", "Os", "Os", "Os", "Os", "Os", "Os", "Os", "Os", "Os", "Os", "Os"], "cartesian_positions_angstrom": [[-8.53, -5.154, -18.573], [-9.886, -7.416, -18.574], [-4.539, -7.413, -18.555], [-3.206, -5.14, -18.558], [-7.206, -7.414, -18.553], [-1.864, -2.882, -18.544], [-8.55, -9.676, -18.536], [-5.867, -0.612, -18.526], [-11.221, -9.684, -18.529], [-0.531, -0.605, -18.513], [-7.194, -2.887, -18.523], [-3.182, -0.604, -18.5], [-4.529, -2.9, -18.493], [-5.854, -5.135, -18.498], [-5.872, -9.703, -18.496], [-1.834, -4.404, -16.449], [-8.552, -2.146, -16.432], [-3.234, -6.658, -16.433], [-4.546, -8.929, -16.408], [-7.203, -8.924, -16.408], [-8.532, -6.67, -16.421], [-5.874, -2.158, -16.394], [-4.563, 0.144, -16.372], [-5.867, -6.671, -16.379], [-7.184, 0.128, -16.368], [-3.179, -2.158, -16.355], [-7.239, -4.394, -16.352], [-9.895, -8.952, -16.341], [-1.868, 0.11, -15.988], [-4.476, -4.399, -15.874], [-9.92, -7.332, -14.527], [-5.886, -9.382, -14.354], [-2.673, -3.606, -14.344], [-6.148, -3.54, -14.312], [-9.904, -10.41, -14.304], [-7.305, -6.176, -14.254], [-8.275, -0.72, -14.25], [-3.522, -0.686, -14.223], [-4.513, -6.29, -14.192], [-9.945, -8.502, -12.258], [-6.046, -2.753, -12.0], [-2.126, -2.897, -11.988], [-5.964, -8.568, -11.973], [-7.884, -7.093, -11.988], [-8.137, -1.495, -11.979], [-4.001, -7.155, -11.953], [-4.018, -1.378, -11.94], [-10.043, -9.871, -10.144], [-5.999, -4.235, -10.054], [-1.999, -4.325, -10.037], [-6.016, -9.956, -9.999], [-8.015, 0.012, -10.011], [-7.977, -5.676, -10.004], [-4.027, -5.687, -9.994], [-4.045, 0.057, -9.964], [-10.044, -8.522, -8.056], [-2.002, -2.847, -8.037], [-6.014, -2.837, -8.015], [-6.023, -8.5, -8.008], [-8.019, -1.435, -8.04], [-4.013, -1.433, -8.031], [-8.033, -7.107, -8.029], [-4.018, -7.108, -8.017], [-8.029, -5.667, -6.022], [-10.037, -9.911, -6.022], [-4.015, -5.667, -6.022], [-6.022, -9.911, -6.022], [-4.015, 0.0, -6.022], [-6.022, -4.245, -6.022], [0.0, 0.0, -6.022], [-2.007, -4.245, -6.022], [-10.037, -8.5, -4.015], [-6.022, -8.5, -4.015], [-6.022, -2.833, -4.015], [-2.007, -2.833, -4.015], [-8.029, -7.089, -4.015], [-4.015, -7.089, -4.015], [-4.015, -1.422, -4.015], [-8.029, -1.422, -4.015], [-8.029, -5.667, -2.007], [-10.037, -9.911, -2.007], [-4.015, -5.667, -2.007], [-6.022, -9.911, -2.007], [-4.015, 0.0, -2.007], [-6.022, -4.245, -2.007], [0.0, 0.0, -2.007], [-2.007, -4.245, -2.007], [-10.037, -8.5, 0.0], [-6.022, -8.5, 0.0], [-6.022, -2.833, 0.0], [-2.007, -2.833, 0.0], [-8.029, -7.089, 0.0], [-4.015, -7.089, 0.0], [-4.015, -1.422, 0.0], [-8.029, -1.422, 0.0], [-8.029, -5.667, 2.007], [-10.037, -9.911, 2.007], [-4.015, -5.667, 2.007], [-6.022, -9.911, 2.007], [-4.015, 0.0, 2.007], [-6.022, -4.245, 2.007], [0.0, 0.0, 2.007], [-2.007, -4.245, 2.007], [-10.037, -8.5, 4.015], [-6.022, -8.5, 4.015], [-6.022, -2.833, 4.015], [-2.007, -2.833, 4.015], [-8.029, -7.089, 4.015], [-4.015, -7.089, 4.015], [-4.015, -1.422, 4.015], [-8.029, -1.422, 4.015], [-8.029, -5.667, 6.022], [-10.037, -9.911, 6.022], [-4.015, -5.667, 6.022], [-6.022, -9.911, 6.022], [-4.015, 0.0, 6.022], [-6.022, -4.245, 6.022], [0.0, 0.0, 6.022], [-2.007, -4.245, 6.022], [-4.009, -1.467, 8.017], [-8.041, -1.467, 8.018], [-8.03, -7.079, 8.045], [-4.02, -7.078, 8.046], [-6.025, -8.472, 8.001], [-10.04, -8.486, 8.012], [-2.01, -2.876, 8.031], [-6.025, -2.875, 8.06], [-3.966, 0.046, 9.915], [-8.088, 0.046, 9.916], [-8.026, -5.69, 10.066], [-4.027, -5.69, 10.066], [-10.041, -9.998, 9.961], [-6.027, -9.848, 10.037], [-2.011, -4.309, 10.07], [-6.026, -4.262, 10.154], [-3.95, -1.343, 11.914], [-8.094, -1.342, 11.916], [-8.074, -7.239, 11.989], [-3.976, -7.243, 11.989], [-2.008, -2.817, 11.976], [-10.039, -8.672, 11.97], [-6.023, -2.624, 11.996], [-6.026, -8.577, 12.149], [-3.581, -0.761, 14.251], [-0.443, -0.761, 14.251], [-3.429, -6.652, 14.284], [-8.627, -6.657, 14.284], [-6.032, -9.834, 14.357], [-2.015, -3.492, 14.389], [-10.047, -9.317, 14.394], [-6.03, -5.494, 14.419], [-6.031, -2.467, 14.463], [-2.014, -1.682, 16.139], [-6.029, -3.943, 16.359], [-8.696, -8.47, 16.358], [-3.359, -8.469, 16.358], [-4.688, -10.699, 16.372], [-4.698, -1.667, 16.375], [-7.359, -1.667, 16.377], [-7.369, -10.7, 16.376], [-10.043, -6.183, 16.388], [-4.69, -6.209, 16.399], [-7.368, -6.209, 16.399], [-10.043, -10.734, 16.402], [-8.703, -3.946, 16.413], [-3.353, -3.946, 16.415], [-6.028, -8.451, 16.429], [-10.043, -7.725, 18.492], [-2.014, -3.174, 18.5], [-11.38, -9.989, 18.519], [-0.689, -0.923, 18.508], [-3.339, -0.923, 18.509], [-8.708, -9.99, 18.52], [-6.029, -9.985, 18.535], [-4.693, -3.19, 18.536], [-7.365, -3.19, 18.536], [-6.028, -0.928, 18.534], [-3.352, -5.459, 18.551], [-8.706, -5.459, 18.55], [-7.372, -7.72, 18.557], [-4.685, -7.72, 18.558], [-6.029, -5.458, 18.588], [-3.347, -8.474, 20.749], [-6.028, -8.474, 20.756], [-4.689, -10.741, 20.738], [-8.71, -8.474, 20.749], [-7.368, -10.741, 20.738], [-2.014, -1.67, 20.74], [-10.044, -10.739, 20.745], [-4.685, -1.669, 20.741], [-3.346, -3.934, 20.747], [-7.372, -1.669, 20.741], [-6.029, -3.934, 20.751], [-4.687, -6.205, 20.759], [-8.711, -3.934, 20.747], [-7.37, -6.205, 20.758], [-10.043, -6.21, 20.754], [-11.383, -9.994, 22.938], [-6.03, -9.994, 22.936], [-0.677, -0.925, 22.941], [-8.706, -9.994, 22.938], [-3.353, -0.926, 22.94], [-2.015, -3.19, 22.943], [-6.03, -0.926, 22.94], [-4.69, -3.19, 22.939], [-3.352, -5.455, 22.945], [-7.37, -3.19, 22.94], [-6.03, -5.456, 22.948], [-4.691, -7.727, 22.943], [-8.707, -5.456, 22.943], [-7.369, -7.727, 22.942], [-10.044, -7.726, 22.943], [-3.354, -8.475, 25.131], [-6.031, -8.475, 25.141], [-4.693, -10.741, 25.141], [-8.704, -8.475, 25.137], [-7.368, -10.742, 25.136], [-2.016, -1.673, 25.139], [-10.044, -10.742, 25.14], [-4.692, -1.674, 25.138], [-3.355, -3.936, 25.151], [-7.368, -1.672, 25.142], [-6.029, -3.937, 25.139], [-4.692, -6.206, 25.134], [-8.705, -3.938, 25.147], [-7.367, -6.206, 25.133], [-10.042, -6.205, 25.136], [-11.386, -9.997, 27.327], [-6.038, -10.0, 27.332], [-0.683, -0.929, 27.34], [-8.701, -9.998, 27.331], [-3.356, -0.929, 27.338], [-2.014, -3.189, 27.34], [-6.026, -0.928, 27.341], [-4.702, -3.189, 27.351], [-3.356, -5.46, 27.324], [-7.363, -3.194, 27.34], [-6.034, -5.456, 27.331], [-4.695, -7.725, 27.327], [-8.697, -5.459, 27.332], [-7.37, -7.718, 27.331], [-10.045, -7.73, 27.315]]}, "structure_relaxed_in_r2scan": {"lattice_angstrom": [[-8.029, 0.0, 0.0], [-4.015, -11.333, 0.0], [-1.496, -1.053, 48.068]], "species": ["Os", "Os", "Os", "Os", "Os", "Os", "Os", "Os", "Os", "Os", "Os", "Os", "Os", "Os", "Os", "Os", "Os", "Os", "Os", "Os", "Os", "Os", "Os", "Os", "Os", "Os", "Os", "Os", "Os", "Os", "As", "As", "As", "As", "As", "Ga", "Ga", "Ga", "Ga", "Al", "Al", "Al", "Al", "As", "As", "As", "As", "As", "As", "As", "As", "Ga", "Ga", "Ga", "Ga", "Al", "Al", "Al", "Al", "As", "As", "As", "As", "Ga", "As", "Ga", "As", "Ga", "As", "Ga", "As", "Al", "Al", "Al", "Al", "As", "As", "As", "As", "Ga", "As", "Ga", "As", "Ga", "As", "Ga", "As", "Al", "Al", "Al", "Al", "As", "As", "As", "As", "Ga", "As", "Ga", "As", "Ga", "As", "Ga", "As", "Al", "Al", "Al", "Al", "As", "As", "As", "As", "Ga", "As", "Ga", "As", "Ga", "As", "Ga", "As", "As", "As", "As", "As", "Al", "Al", "Al", "Al", "Ga", "Ga", "Ga", "Ga", "As", "As", "As", "As", "As", "As", "As", "As", "Al", "Al", "Al", "Al", "Ga", "Ga", "Ga", "Ga", "As", "As", "As", "As", "As", "Os", "Os", "Os", "Os", "Os", "Os", "Os", "Os", "Os", "Os", "Os", "Os", "Os", "Os", "Os", "Os", "Os", "Os", "Os", "Os", "Os", "Os", "Os", "Os", "Os", "Os", "Os", "Os", "Os", "Os", "Os", "Os", "Os", "Os", "Os", "Os", "Os", "Os", "Os", "Os", "Os", "Os", "Os", "Os", "Os", "Os", "Os", "Os", "Os", "Os", "Os", "Os", "Os", "Os", "Os", "Os", "Os", "Os", "Os", "Os", "Os", "Os", "Os", "Os", "Os", "Os", "Os", "Os", "Os", "Os", "Os", "Os", "Os", "Os", "Os", "Os", "Os", "Os", "Os", "Os", "Os", "Os", "Os", "Os", "Os", "Os", "Os", "Os", "Os", "Os"], "cartesian_positions_angstrom": [[-8.536, -5.158, -18.569], [-9.888, -7.42, -18.575], [-4.531, -7.415, -18.532], [-3.208, -5.15, -18.566], [-7.21, -7.425, -18.528], [-1.866, -2.882, -18.558], [-8.542, -9.678, -18.533], [-5.868, -0.625, -18.528], [-11.235, -9.686, -18.531], [-0.539, -0.618, -18.542], [-7.199, -2.884, -18.511], [-3.178, -0.611, -18.516], [-4.529, -2.9, -18.484], [-5.857, -5.139, -18.534], [-5.872, -9.698, -18.529], [-1.832, -4.398, -16.481], [-8.559, -2.131, -16.422], [-3.219, -6.666, -16.438], [-4.558, -8.942, -16.413], [-7.194, -8.944, -16.413], [-8.53, -6.667, -16.403], [-5.887, -2.163, -16.39], [-4.56, 0.136, -16.418], [-5.87, -6.66, -16.411], [-7.195, 0.121, -16.418], [-3.163, -2.151, -16.368], [-7.226, -4.39, -16.406], [-9.895, -8.964, -16.358], [-1.879, 0.124, -15.979], [-4.474, -4.39, -15.921], [-9.916, -7.354, -14.516], [-5.885, -9.362, -14.336], [-2.642, -3.622, -14.353], [-6.138, -3.587, -14.301], [-9.92, -10.444, -14.325], [-7.275, -6.131, -14.254], [-8.251, -0.801, -14.275], [-3.57, -0.724, -14.248], [-4.533, -6.291, -14.224], [-9.954, -8.443, -12.245], [-6.047, -2.753, -12.0], [-2.123, -2.889, -11.984], [-5.974, -8.536, -11.973], [-7.898, -7.065, -11.987], [-8.133, -1.489, -11.972], [-4.013, -7.119, -11.964], [-4.019, -1.382, -11.948], [-10.048, -9.855, -10.142], [-6.002, -4.223, -10.036], [-2.001, -4.317, -10.022], [-6.02, -9.944, -10.0], [-8.019, 0.02, -10.024], [-7.975, -5.667, -10.003], [-4.033, -5.675, -9.999], [-4.048, 0.063, -9.987], [-10.043, -8.511, -8.064], [-2.003, -2.835, -8.047], [-6.014, -2.823, -8.022], [-6.024, -8.496, -8.021], [-8.02, -1.419, -8.029], [-4.013, -1.414, -8.025], [-8.032, -7.095, -8.015], [-4.019, -7.096, -8.009], [-8.029, -5.667, -6.022], [-10.037, -9.911, -6.022], [-4.015, -5.667, -6.022], [-6.022, -9.911, -6.022], [-4.015, 0.0, -6.022], [-6.022, -4.245, -6.022], [0.0, 0.0, -6.022], [-2.007, -4.245, -6.022], [-10.037, -8.5, -4.015], [-6.022, -8.5, -4.015], [-6.022, -2.833, -4.015], [-2.007, -2.833, -4.015], [-8.029, -7.089, -4.015], [-4.015, -7.089, -4.015], [-4.015, -1.422, -4.015], [-8.029, -1.422, -4.015], [-8.029, -5.667, -2.007], [-10.037, -9.911, -2.007], [-4.015, -5.667, -2.007], [-6.022, -9.911, -2.007], [-4.015, 0.0, -2.007], [-6.022, -4.245, -2.007], [0.0, 0.0, -2.007], [-2.007, -4.245, -2.007], [-10.037, -8.5, 0.0], [-6.022, -8.5, 0.0], [-6.022, -2.833, 0.0], [-2.007, -2.833, 0.0], [-8.029, -7.089, 0.0], [-4.015, -7.089, 0.0], [-4.015, -1.422, 0.0], [-8.029, -1.422, 0.0], [-8.029, -5.667, 2.007], [-10.037, -9.911, 2.007], [-4.015, -5.667, 2.007], [-6.022, -9.911, 2.007], [-4.015, 0.0, 2.007], [-6.022, -4.245, 2.007], [0.0, 0.0, 2.007], [-2.007, -4.245, 2.007], [-10.037, -8.5, 4.015], [-6.022, -8.5, 4.015], [-6.022, -2.833, 4.015], [-2.007, -2.833, 4.015], [-8.029, -7.089, 4.015], [-4.015, -7.089, 4.015], [-4.015, -1.422, 4.015], [-8.029, -1.422, 4.015], [-8.029, -5.667, 6.022], [-10.037, -9.911, 6.022], [-4.015, -5.667, 6.022], [-6.022, -9.911, 6.022], [-4.015, 0.0, 6.022], [-6.022, -4.245, 6.022], [0.0, 0.0, 6.022], [-2.007, -4.245, 6.022], [-4.006, -1.453, 8.006], [-8.04, -1.453, 8.006], [-8.029, -7.069, 8.035], [-4.017, -7.069, 8.035], [-6.023, -8.466, 8.011], [-10.038, -8.484, 8.025], [-2.008, -2.869, 8.042], [-6.023, -2.86, 8.065], [-3.96, 0.04, 9.934], [-8.089, 0.04, 9.934], [-8.023, -5.686, 10.074], [-4.027, -5.684, 10.073], [-10.039, -9.998, 9.953], [-6.024, -9.847, 10.026], [-2.009, -4.304, 10.055], [-6.025, -4.251, 10.131], [-3.953, -1.353, 11.922], [-8.097, -1.353, 11.921], [-8.077, -7.215, 12.0], [-3.975, -7.213, 11.999], [-2.01, -2.823, 11.983], [-10.041, -8.639, 11.947], [-6.025, -2.631, 11.992], [-6.025, -8.554, 12.134], [-3.582, -0.727, 14.254], [-0.44, -0.725, 14.252], [-3.398, -6.708, 14.318], [-8.654, -6.703, 14.318], [-6.024, -9.766, 14.334], [-2.014, -3.552, 14.36], [-10.047, -9.336, 14.374], [-6.025, -5.476, 14.415], [-6.027, -2.455, 14.473], [-2.009, -1.684, 16.071], [-6.023, -3.925, 16.399], [-8.709, -8.468, 16.384], [-3.346, -8.468, 16.386], [-4.702, -10.709, 16.393], [-4.699, -1.664, 16.401], [-7.354, -1.664, 16.401], [-7.353, -10.707, 16.387], [-10.042, -6.187, 16.425], [-4.685, -6.197, 16.404], [-7.364, -6.2, 16.4], [-10.041, -10.72, 16.423], [-8.718, -3.927, 16.425], [-3.336, -3.927, 16.428], [-6.025, -8.463, 16.435], [-10.042, -7.721, 18.52], [-2.014, -3.177, 18.539], [-11.386, -9.989, 18.519], [-0.697, -0.921, 18.516], [-3.331, -0.919, 18.523], [-8.702, -9.988, 18.516], [-6.03, -9.978, 18.538], [-4.678, -3.181, 18.54], [-7.376, -3.182, 18.539], [-6.029, -0.919, 18.541], [-3.358, -5.444, 18.543], [-8.697, -5.445, 18.542], [-7.366, -7.715, 18.552], [-4.688, -7.714, 18.551], [-6.027, -5.452, 18.594], [-3.344, -8.48, 20.72], [-6.02, -8.479, 20.746], [-4.682, -10.749, 20.723], [-8.7, -8.479, 20.73], [-7.364, -10.747, 20.718], [-2.007, -1.678, 20.718], [-10.038, -10.744, 20.719], [-4.675, -1.671, 20.726], [-3.341, -3.942, 20.749], [-7.367, -1.669, 20.726], [-6.022, -3.938, 20.73], [-4.68, -6.211, 20.732], [-8.702, -3.942, 20.748], [-7.364, -6.212, 20.732], [-10.036, -6.212, 20.723], [-11.382, -9.991, 22.957], [-6.028, -9.988, 22.936], [-0.677, -0.922, 22.946], [-8.705, -9.989, 22.942], [-3.353, -0.922, 22.959], [-2.013, -3.186, 22.96], [-6.028, -0.923, 22.947], [-4.691, -3.187, 22.925], [-3.353, -5.453, 22.949], [-7.367, -3.186, 22.932], [-6.027, -5.453, 22.975], [-4.691, -7.72, 22.941], [-8.703, -5.455, 22.951], [-7.368, -7.721, 22.941], [-10.044, -7.72, 22.955], [-3.352, -8.471, 25.108], [-6.03, -8.476, 25.139], [-4.691, -10.739, 25.142], [-8.703, -8.472, 25.123], [-7.366, -10.74, 25.111], [-2.014, -1.67, 25.116], [-10.041, -10.739, 25.135], [-4.688, -1.671, 25.126], [-3.355, -3.935, 25.161], [-7.365, -1.671, 25.125], [-6.028, -3.935, 25.114], [-4.69, -6.205, 25.122], [-8.702, -3.935, 25.144], [-7.363, -6.205, 25.114], [-10.038, -6.2, 25.119], [-11.388, -9.984, 27.34], [-6.04, -9.985, 27.333], [-0.685, -0.919, 27.344], [-8.705, -9.981, 27.328], [-3.361, -0.914, 27.36], [-2.016, -3.179, 27.35], [-6.029, -0.919, 27.348], [-4.709, -3.177, 27.342], [-3.357, -5.45, 27.324], [-7.365, -3.18, 27.347], [-6.036, -5.442, 27.362], [-4.698, -7.715, 27.329], [-8.701, -5.449, 27.339], [-7.374, -7.711, 27.338], [-10.046, -7.715, 27.337]]}}], "notes_on_the_results": {"notes": ["the search could add or remove atoms at the chemical potentials given, as if from a reservoir, and the interface energy includes what that gained; had the two crystals been their only source, with pure elements left over or the alloy's proportions shifted, the same cells would give 2.05 J/m², or less if those elements reacted in turn"]}, "run_times": ["structure search with the learned potential PET-MAD, 4 runs (164 to 242 atoms): 736 to 1,083 s each on 16 vCPUs (AMD EPYC, Intel Xeon).", "r²SCAN relaxation in our DFT code, 2 runs (164 to 169 atoms): 519 to 732 s each on 16 vCPUs (AMD EPYC).", "r²SCAN single point in our DFT code (169 atoms): 698 s on 60 vCPUs (Intel Xeon).", "r²SCAN single point in our DFT code, 3 runs (164 to 242 atoms): 222 to 291 s each on 60 vCPUs (Intel Xeon).", "r²SCAN relaxation in our DFT code, 2 runs (198 to 242 atoms): 336 to 362 s each on 60 vCPUs (AMD EPYC, Intel Xeon)."]}